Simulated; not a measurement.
{"formula": "HfP2O7", "space_group": "Pnnm", "property": "relaxed structure and formation energy", "method": {"name": "r²SCAN", "program": "dft", "known_error": "On oxides and halides in our tests, it missed measured formation enthalpies by 0.07 eV per atom and volumes by 1% on average. Its competing phases and elements may have used any of our builds. Put on one zero, their energies agreed within 0.13 meV per atom in nine of ten, but about one magnetic run in fifty ended in another state."}, "notes": ["A learned potential took the relaxation's first steps, and DFT finished it. No distortion of lower symmetry was looked for, except any that an order of spins or orbitals brings, so the crystal may be unstable against one.", "The values with spin–orbit coupling rest on a further run, with no atom moved. All the others leave it out.", "The hull is built from a list of measured and predicted phases of these elements, in the same method. Most of those were relaxed by a learned potential and then loosely by DFT, which in a few left the potential's cell as it was.", "In our tests the cohesive energies of 22 transition metals missed by 0.4 eV per atom on average, and a compound carries its elements' errors in proportion.", "A label such as O1 counts that element's sites, in the structure's order.", "The formation energy is relative to hcp Hf, black P (measured enthalpies usually start from red P or else from white P, which lies higher) and O₂ molecules.", "The gap in r²SCAN is typically 20 to 30% too narrow, by our tests."], "values": {"formation_energy_eV_per_atom": -2.866, "energy_above_hull_meV_per_atom": 20, "cohesive_energy_eV_per_atom": 6.17, "band_gap_eV": 5.58, "gap_is_direct": true, "least_direct_gap_eV": 5.58, "density_g_per_cm3": 3.78, "volume_Å3_per_atom": 15.47, "magnetic_order": "none", "formation_energy_with_spin_orbit_eV_per_atom": -2.864, "band_gap_with_spin_orbit_eV": 5.53, "least_direct_gap_with_spin_orbit_eV": 5.53, "dimensions_of_bonding": 3, "is_polar": false, "nearest_neighbours_Å": {"P–O": 1.51, "Hf–O": 2.05}, "neighbours": {"Hf": "6 O at 2.05 Å [HfO₆ octahedron]", "P": "4 O (3 at 1.51 and 1 at 1.57 Å)", "O1": "2 P at 1.57 Å (180° apart)", "O2": "1 P at 1.51 Å and 1 Hf at 2.05 Å (P–O–Hf 175°)", "O3": "1 P at 1.51 Å and 1 Hf at 2.05 Å (P–O–Hf 169°)"}, "lowest_mixture_of_other_formulas": [{"formula": "Hf2O(PO4)2", "space_group": "C2/m", "share_of_atoms": 0.65, "formation_energy_eV_per_atom": -3.12, "structure_is_from": "the Materials Project"}, {"formula": "P2O5", "space_group": "Pnma", "share_of_atoms": 0.35, "formation_energy_eV_per_atom": -2.118, "structure_is_from": "the Materials Project"}], "energy_above_that_mixture_meV_per_atom": -96}, "measured": ["Measured on HfP2O7 (Pa-3): density 4.278 g/cm³ (X-ray)."], "structure": {"cell": {"a": 6.773, "b": 8.443, "c": 5.412}, "sites": [["Hf", "2a", 0, 0, 0], ["P", "4g", 0.1895, 0.3927, 0], ["O", "2c", 0, 0.5, 0], ["O", "4g", 0.1194, 0.223, 0], ["O", "8h", 0.1971, 0.9326, 0.268]], "relaxed_in": "r²SCAN", "before_relaxation": {"source": "a guess, made by putting other elements into another crystal's structure, and relaxing or resizing it with learned potentials", "space_group": "Pnnm", "cell": {"a": 6.761, "b": 8.445, "c": 5.419}, "sites": [["Hf", "2a", 0, 0, 0], ["P", "4g", 0.1899, 0.3925, 0], ["O", "2c", 0, 0.5, 0], ["O", "4g", 0.1199, 0.2229, 0], ["O", "8h", 0.1969, 0.9324, 0.268]]}}, "notes_on_the_results": {"notes": ["Through its 6 O, Hf shares corners with 6 P. Through its 4 O, P shares corners with 3 Hf and 1 P (P–O–P 180°).", "The crystal lies 20 meV per atom above another structure of this formula, one from the Materials Project in space group P2_1/c. That structure has a formation energy of −2.886 eV per atom and 14.8 Å³ per atom, and is listed with 40 atoms in its primitive cell. On its own mesh of k-points, that structure's gap is 5.9 eV in r²SCAN.", "The relaxed crystal is itself among the listed phases, one built by analogy with a form of ZrP₂O₇.", "No moments survive from a start with parallel spins.", "The band gap is direct, at Γ."]}, "run_times": {"relaxation_and_ground_state": ["The learned potential PET-MAD, first guess at the structure, which DFT may not use (20 atoms): 13 s on 4 vCPUs (AMD EPYC).", "r²SCAN single point, 3 runs (20 atoms): from 10 s (24 k-points) to 19 s (120 k-points) on 4 vCPUs (AMD EPYC), summing to 45 s.", "r²SCAN relaxation (20 atoms, 36 k-points, 5 steps): 8 s on 16 vCPUs (AMD EPYC).", "r²SCAN single point with band energies (20 atoms, 36 k-points, bands at 55 k-points): 10 s on 16 vCPUs (AMD EPYC).", "r²SCAN single point with band energies (20 atoms, 36 k-points, bands at 9 k-points): 16 s on 4 vCPUs (AMD EPYC).", "r²SCAN+SOC single point with band energies (20 atoms, 24 k-points, bands at 11 k-points): 12 s on 16 vCPUs (AMD EPYC).", "Together these used 13 vCPU-minutes."]}}